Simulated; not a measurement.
{"formula": "In2SnTeO8", "space_group": "Cmmm", "property": "elastic stiffness", "method": {"name": "r²SCAN, from the stresses under strains of about 1% with the atoms relaxed, at 0 K", "program": "dft", "known_error": "In our tests of r²SCAN on semiconductors and insulators without moments, the bulk modulus was typically 6% from the measured one (167 crystals), and the shear modulus 4%, mostly too high (57)."}, "notes": ["The constants are the independent ones, in Voigt's notation, with x along a and y in the plane of a and b.", "The first three moduli are a polycrystal's, as Hill's means of Reuss's and Voigt's bounds, and they give the sound speeds and the Debye temperature. The hydrostatic bulk modulus is a single crystal's, in the limit of zero pressure. The minimum conductivity is Cahill's estimate of what vibrations alone would carry in the same solid fully disordered, at high temperature, and isn't the crystal's.", "An elastically stable crystal can still have unstable vibrations.", "The values leave out spin–orbit coupling.", "The remaining notes are on the crystal's structure and ground state.", "The gap of an oxide of Zn, Cd, In or tetravalent Sn in r²SCAN is often half the real one."], "caution": "Some of these results are doubtful; see the notes after them.", "values": {"bulk_modulus_GPa": 180, "shear_modulus_GPa": 80.0, "young_modulus_GPa": 209, "poisson_ratio": 0.31, "elastically_stable": true, "elastic_constants_GPa": {"C11": 439, "C12": 29.2, "C13": 158, "C22": 271, "C23": 112, "C33": 389, "C44": 62.8, "C55": 103, "C66": 31.1}, "density_g_per_cm3": 6.75, "hydrostatic_bulk_modulus_GPa": 172, "bulk_modulus_bounds_GPa": [172, 188], "shear_modulus_bounds_GPa": [67.2, 92.8], "universal_anisotropy_index": 2.0, "bulk_over_shear_modulus": 2.25, "young_moduli_along_x_y_z_GPa": [374, 238, 294], "linear_compressibilities_along_x_y_z_per_TPa": [1.72, 3.1, 0.98], "longitudinal_sound_speed_km_per_s": 6.52, "transverse_sound_speed_km_per_s": 3.44, "mean_sound_speed_km_per_s": 3.85, "debye_temperature_K": 495, "minimum_lattice_thermal_conductivity_W_per_m_K": 1.4}, "structure": {"cell": {"a": 6.654, "b": 6.955, "c": 6.425}, "sites": [["In", "4k", 0, 0, 0.2501], ["Sn", "2b", 0.5, 0, 0], ["Te", "2c", 0.5, 0, 0.5], ["O", "4g", 0.2028, 0, 0], ["O", "4h", 0.2121, 0, 0.5], ["O", "8n", 0, 0.3172, 0.2696]], "relaxed_in": "r²SCAN", "starting_structure": "a calculated one from the Alexandria database"}, "ground_state": {"method": "r²SCAN", "program": "dft", "energy_above_hull_meV_per_atom": 49, "magnetic_order": "none"}, "notes_on_the_results": {"notes": ["The crystal is so anisotropic that its polycrystal's shear modulus, and what follows from that, is only a rough guide."]}, "run_times": {"this_property": ["r²SCAN relaxation in a fixed cell for the elastic constants, 7 runs (12 atoms, 144 k-points): from 6 s (1 step) to 13 s (5 steps) on 16 vCPUs (AMD EPYC), summing to 77 s."]}}